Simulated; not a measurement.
{"formula": "InPS4", "space_group": "I-4", "property": "relaxed structure and ground state", "method": {"name": "PBE", "program": "VASP 6.6.1", "in_general": "The crystal is relaxed with density functional theory in VASP, a plane-wave PAW code, using PBE, a GGA functional, with spin. DFT starts from a learned potential's guess (PET-MAD or PET-OMat) where that lies near the starting structure, and from the starting structure too where the guess goes far. A few collinear magnetic orders are tried wherever a moment survives, and the relaxation keeps the starting symmetry unless such an order lowers it. All this is at 0 K, for perfectly ordered crystals, without zero-point energy, spin–orbit coupling, a Hubbard U or long-range dispersion forces. VASP gives the energies, forces and stresses, and our own optimiser moves the atoms and the cell, with the stress corrected for the finite cutoff."}, "structure": {"cell": {"a": 5.869, "c": 9.119}, "sites": [["In", "2a", 0, 0, 0], ["P", "2c", 0, 0.5, 0.25], ["S", "8g", 0.1965, 0.2741, 0.3686]], "relaxed_in": "PBE", "starting_structure": "a measured one from the Crystallography Open Database", "before_relaxation": {"space_group": "I-4", "cell": {"a": 5.623, "c": 9.058}, "sites": [["In", "2a", 0, 0, 0], ["P", "2c", 0, 0.5, 0.25], ["S", "8g", 0.1943, 0.2611, 0.3698]]}}, "values": {"volume_Å3_per_atom": 26.18, "density_g_per_cm3": 2.9, "formation_energy_eV_per_atom": -0.374, "band_gap_eV": 2.36, "least_direct_gap_eV": 2.46, "magnetic_order": "none"}, "measured": ["Measured at an unlisted temperature: a = 5.623 Å and c = 9.058 Å (Diehl and Carpentier, Acta Crystallographica B 34, 1097, 1978; COD 2106498). The relaxed volume is 9.7% larger. In the measured cell, the relaxed fractional coordinates put every atom within 0.08 Å of its measured place."], "notes_on_the_results": {"notes": ["Relaxed InPS₄: space group I-4, 6 atoms in the primitive cell, 26.18 Å³ per atom, 2.90 g/cm³", "Neighbours: In has 4 S at 2.52 Å [InS₄ tetrahedron, angles 103 to 123°]. P has 4 S at 2.06 Å. S has 1 P at 2.06 Å and 1 In at 2.52 Å (P–S–In 108°).", "Formation energy: −0.374 eV per atom, from tetragonal In (space group I4/mmm), black P (space group Cmce; measured enthalpies start from red P or else from white P, which lies higher) and orthorhombic S₈ (space group Fddd).", "Magnetism: no moments survive from a start with parallel spins.", "Band gap (PBE): 2.36 eV, indirect, from the zone-boundary point k = (0.5, 0.5, 0) to Γ. The least direct gap is 2.46 eV, at the zone-boundary point k = (0.5, 0.5, 0). Here k is in the reciprocal axes of the conventional cell."]}, "run_times": {"this_calculation": ["VASP, PBE single point, 2 runs (6 atoms): 18 s (32 k-points, spin-polarised, light settings) and 21 s (5×5×5 k-mesh) on 16 vCPUs.", "The learned potential PET-OMat, finite-difference Hessian to precondition DFT's relaxation (6 atoms): 12 s on 4 vCPUs (Intel Xeon).", "VASP, PBE relaxation (6 atoms, 32 k-points, 4 steps): 42 s on 16 vCPUs (AMD EPYC).", "VASP, PBE single point with band energies (6 atoms, 4×4×4 k-mesh, bands at 80 k-points): 37 s on 16 vCPUs (Intel Xeon).", "Together these used 32 vCPU-minutes."]}}